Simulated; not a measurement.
{"formula": "KBeInI4", "space_group": "P2_1/m", "property": "electric field gradients and quadrupole couplings", "method": {"name": "r²SCAN+rVV10", "program": "dft", "known_error": "In our tests on 74 crystals, 83 quadrupole couplings of various elements lay typically 10% from the measured ones, and within 25% four times in five, though small ones can be far off."}, "notes": ["The gradients are for atoms at rest. Vzz is the tensor's principal value of largest size. A coupling is the size of eQVzz/h, for the isotope's tabulated quadrupole moment Q (Stone, IAEA, INDC(NDS)-0833, 2021). A site's number counts its element's sites in the structure's order.", "Spin–orbit coupling is left out, which can move the gradients at and beside In and I. In our tests it moved some heavy elements' by next to nothing, and Bi's in Bi₂Se₃ by over half.", "The remaining notes are on the crystal's structure and ground state.", "The gap of a halide in r²SCAN+rVV10 is typically 25 to 35% too narrow, by our tests.", "With spin–orbit coupling a gap in r²SCAN+rVV10 is usually too narrow, so it needn't be nearer the real one than the gap without."], "structure": {"cell": {"a": 7.267, "b": 7.714, "c": 9.753, "beta": 109.48}, "sites": [["K", "2e", 0.1969, 0.25, 0.0366], ["Be", "2e", 0.7993, 0.25, 0.2173], ["In", "2e", 0.2833, 0.25, 0.5836], ["I", "2e", 0.5818, 0.25, 0.3561], ["I", "2e", 0.6381, 0.25, 0.9548], ["I", "4f", -0.0148, 0.5012, 0.7168]], "relaxed_in": "r²SCAN+rVV10", "starting_structure": "a calculated one from the Alexandria database"}, "values": {"sites": {"K": {"Vzz_1e21_V_per_m2": -1.01, "asymmetry": 0.62, "isotope": "39K", "quadrupole_coupling_size_MHz": 1.47, "highest_NQR_line_MHz": 0.782}, "Be": {"Vzz_1e21_V_per_m2": -0.054, "asymmetry": 0.3, "isotope": "9Be", "quadrupole_coupling_size_MHz": 0.069, "highest_NQR_line_MHz": 0.035}, "In": {"Vzz_1e21_V_per_m2": -1.16, "asymmetry": 0.41, "isotope": "115In", "quadrupole_coupling_size_MHz": 21.6, "highest_NQR_line_MHz": 3.55}, "I1": {"Vzz_1e21_V_per_m2": 32.2, "asymmetry": 0.26, "Vzz_axis": "towards a neighbouring Be", "isotope": "127I", "quadrupole_coupling_size_MHz": 535, "highest_NQR_line_MHz": 159}, "I2": {"Vzz_1e21_V_per_m2": 31.1, "asymmetry": 0.17, "Vzz_axis": "towards a neighbouring Be", "isotope": "127I", "quadrupole_coupling_size_MHz": 517, "highest_NQR_line_MHz": 154}, "I3": {"Vzz_1e21_V_per_m2": 18.6, "asymmetry": 0.15, "Vzz_axis": "towards a neighbouring Be", "isotope": "127I", "quadrupole_coupling_size_MHz": 310, "highest_NQR_line_MHz": 92.4}}}, "ground_state": {"method": "r²SCAN+rVV10", "program": "dft", "energy_above_hull_meV_per_atom": 10, "magnetic_order": "none"}, "notes_on_the_results": {"notes": ["By Löwdin's projections, I1's p orbital along the axis of Vzz holds 1.56 electrons, and the two across it 1.86 each on average; I2's p orbital along the axis of Vzz holds 1.57 electrons, and the two across it 1.90 each on average; I3's p orbital along the axis of Vzz holds 1.61 electrons, and the two across it 1.82 each on average. These counts move charge from anions to cations, so they compare only between sites with like neighbours, and to about 0.03 electron. In our tests such counts followed large changes of a gradient, but not always those of about 10%."]}, "run_times": {"this_property": ["r²SCAN+rVV10 single point with electric field gradients (14 atoms, 72 k-points): 15 s on 16 vCPUs (Intel Xeon).", "r²SCAN+rVV10 single point (14 atoms, 72 k-points): 25 s on 16 vCPUs (Intel Xeon).", "Together these used 11 vCPU-minutes."]}}